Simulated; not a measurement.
{"formula": "AgIn5S8", "space_group": "C2", "property": "orbital make-up of the electronic states", "method": {"name": "r²SCAN+rVV10, with Löwdin's projections of the states", "program": "our DFT code", "known_error": "In our tests on 61 crystals, our DFT code and VASP agreed within 0.05 eV on a centre and 1 point on a share nine times in ten, but another choice of orbitals often changes a share by 10 to 60% of itself, and typically moves a centre by 0.1 eV, or by 0.3 for an early metal's d and 0.7 for a metal's p."}, "notes": ["Our DFT code projects the states on free atoms' orbitals, made orthogonal by Löwdin's method, and our own script averages over energy, so counts and shares are approximate.", "A shell's centre is the mean energy of the middle 80% of its filled states, over all its element's atoms, and its marks are the means around their 10% and 90% points. Its count includes its share of the bonds, so a formally empty shell has one too.", "Energies are from the valence-band top, and states are counted down to −12 eV, or −17 for In 5s, In 5p and S 3p. A shell may have gaps between its marks, so its centre is a mean and needn't be a level. Weight in a distant band can pull a mark far out, and the centre too.", "The shares of the highest filled and the lowest empty state are means over any states that are degenerate with them. Those within 0.3 eV can differ, since a flatter band nearby can outweigh that state.", "The rest of the states lies in shells that aren't named, such as most elements' outer s, or in no orbital, as between the atoms. Most metals' empty p shells aren't projected on, so their neighbours' counts and shares take in part of that weight.", "These states are calculated without spin–orbit coupling, which would split In 5p.", "The remaining notes are on the crystal's structure and ground state.", "r²SCAN+rVV10 puts Cu's and Ag's filled d levels too high, so such a compound's gap is typically 0.6 to 1.1 eV too narrow, and can close."], "values": {"filled_shells": {"Ag 4d": {"electrons_per_atom": 9.8, "centre_eV": -2.66, "lower_mark_eV": -3.8, "upper_mark_eV": -0.6}, "In 5s": {"electrons_per_atom": 0.9, "centre_eV": -6.66, "lower_mark_eV": -13.1, "upper_mark_eV": -4.0}, "In 5p": {"electrons_per_atom": 1.5, "centre_eV": null, "lower_mark_eV": null, "upper_mark_eV": -2.0}, "S 3p": {"electrons_per_atom": 4.6, "centre_eV": -2.8, "lower_mark_eV": -5.4, "upper_mark_eV": -0.9}}, "shares_within_0.3_eV_of_the_valence_band_top_percent": {"S 3p": 70, "Ag 4d": 24, "In 5p": 2, "the rest": 4}, "shares_within_0.3_eV_of_the_conduction_band_bottom_percent": {"In 5s": 45, "S 3p": 29, "In 5p": 5, "the rest": 22}, "shares_of_the_highest_filled_state_percent": {"S 3p": 72, "Ag 4d": 22, "In 5p": 1, "the rest": 4}, "shares_of_the_lowest_empty_state_percent": {"In 5s": 48, "S 3p": 25, "In 5p": 3, "the rest": 24}}, "structure": {"cell": {"a": 7.953, "b": 11.136, "c": 7.97, "beta": 90.45}, "sites": [["Ag", "2a", 0, 0, 0], ["In", "2a", 0, 0.4814, 0], ["In", "2b", 0, 0.0067, 0.5], ["In", "2b", 0, 0.4903, 0.5], ["In", "4c", 0.2383, 0.2426, 0.2394], ["S", "4c", 0.0086, 0.6235, 0.2487], ["S", "4c", 0.0263, 0.134, 0.7463], ["S", "4c", 0.244, 0.8627, 0.4899], ["S", "4c", 0.2481, 0.858, 0.0194]], "relaxed_in": "r²SCAN+rVV10", "starting_structure": "a guess, made by putting other elements into another crystal's structure, and relaxing or resizing it with learned potentials"}, "ground_state": {"method": "r²SCAN+rVV10", "program": "our DFT code", "energy_above_hull_meV_per_atom": 64, "magnetic_order": "none"}, "notes_on_the_results": {"notes": ["Part of In 5p lies far down, among the s bands, which pull its lower mark down to −13.0 eV, and can pull its centre too, which comes out at −5.92 eV, so neither is given as a value.", "The remaining notes are on the crystal's structure and ground state.", "The crystal lies 64 meV per atom above another structure of this formula, one from the Materials Project in space group F-43m."]}, "run_times": {"this_property": ["Our DFT code, r²SCAN+rVV10 single point with density of states (14 atoms, 100 k-points, 567-point k-mesh for the density of states): 62 s on 16 vCPUs (AMD EPYC)."]}}